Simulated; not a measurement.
{"formula": "BaHgSe2", "space_group": "Pmc2_1", "property": "relaxed structure and ground state", "method": {"name": "r²SCAN", "program": "dft", "spin_orbit_shift_from": {"band gap": "r²SCAN+SOC", "formation energy": "r²SCAN+SOC"}, "in_general": "The crystal is relaxed with density functional theory in a plane-wave PAW code, using r²SCAN, a meta-GGA functional, with spin. DFT starts from a learned potential's guess (PET-MAD or PET-OMat) where that lies near the starting structure, and from the starting structure too where the guess goes far. A few collinear magnetic orders are tried wherever a moment survives, and the relaxation keeps the starting symmetry unless such an order lowers it. All this is at 0 K, for perfectly ordered crystals, without zero-point energy, spin–orbit coupling, a Hubbard U or long-range dispersion forces."}, "structure": {"cell": {"a": 4.407, "b": 15.035, "c": 7.679}, "sites": [["Ba", "2a", 0, 0.1009, 0], ["Ba", "2a", 0, 0.3907, 0.3228], ["Hg", "2b", 0.5, 0.1431, 0.506], ["Hg", "2b", 0.5, 0.3522, 0.8406], ["Se", "2a", 0, 0.2245, 0.6193], ["Se", "2b", 0.5, 0.0171, 0.2764], ["Se", "2b", 0.5, 0.2611, 0.1094], ["Se", "2b", 0.5, 0.4696, 0.614]], "relaxed_in": "r²SCAN", "starting_structure": "a measured one from the Crystallography Open Database", "before_relaxation": {"space_group": "Pmc2_1", "cell": {"a": 4.358, "b": 14.881, "c": 7.59}, "sites": [["Ba", "2a", 0, 0.1017, 0], ["Ba", "2a", 0, 0.3917, 0.322], ["Hg", "2b", 0.5, 0.1423, 0.5058], ["Hg", "2b", 0.5, 0.3504, 0.8371], ["Se", "2a", 0, 0.2247, 0.6183], ["Se", "2b", 0.5, 0.0166, 0.2766], ["Se", "2b", 0.5, 0.2608, 0.1106], ["Se", "2b", 0.5, 0.4703, 0.612]]}}, "values": {"volume_Å3_per_atom": 31.8, "density_g_per_cm3": 6.47, "formation_energy_eV_per_atom": -1.366, "cohesive_energy_eV_per_atom": 3.25, "band_gap_eV": 1.19, "least_direct_gap_eV": 1.24, "formation_energy_with_spin_orbit_eV_per_atom": -1.373, "band_gap_with_spin_orbit_eV": 1.12, "magnetic_order": "none"}, "measured": ["Measured at 153 K: a = 4.358 Å, b = 14.881 Å and c = 7.590 Å (Li et al., Journal of the American Chemical Society, 2016; COD 4125072). The relaxed volume is 3.4% larger. In the measured cell, the relaxed fractional coordinates put every atom within 0.04 Å of its measured place."], "notes_on_the_results": {"notes": ["Relaxed BaHgSe₂: space group Pmc2_1, 16 atoms in the primitive cell, 31.80 Å³ per atom, 6.47 g/cm³", "Neighbours: Ba1 has 7 Se (4 at 3.31, 2 at 3.37 and 1 at 3.46 Å). Ba2 has 7 Se at 3.36 to 3.44 Å. Hg1 has 4 Se (1 at 2.59, 2 at 2.67 and 1 at 3.18 Å) [HgSe₄, with angles of 84, 98, 111 and 124°; 1 more Se at 3.52 Å]. Hg2 has 5 Se (2 at 2.48, 2 at 3.38 and 1 at 3.40 Å, the nearest two 168° apart). Se1 has 4 Hg (2 at 2.67 and 2 at 3.38 Å, the nearest two 111° apart) and 2 Ba at 3.38 and 3.46 Å. Se2 and Se4 have 2 Hg (1 at 2.48 to 2.59 and 1 at 3.18 to 3.40 Å) and 4 Ba at 3.31 to 3.44 Å. Se3 has 1 Hg at 2.48 Å and 4 Ba at 3.37 Å.", "Formation energy: −1.366 eV per atom, from bcc Ba (space group Im-3m), solid Hg (space group R-3m) and trigonal Se (space group P3_121).", "Magnetism: no moments survive from a start with parallel spins.", "Band gap (r²SCAN): 1.19 eV, indirect, from a point near k = (0.06, 0, 0) to the zone-boundary point k = (0, 0.5, 0). At their nearest, the two edges' k-points lie 0.22 Å⁻¹ apart. The least direct gap is 1.24 eV, at the zone-boundary point k = (0, 0.5, 0). Here k is in the reciprocal axes of the conventional cell.", "Band gap in r²SCAN, with spin–orbit coupling: 1.12 eV, against 1.19 eV without it. With it the least direct gap is 1.16 eV.", "In r²SCAN the coupling lowers the formation energy by 0.007 eV per atom, to −1.373."]}, "run_times": {"this_calculation": ["r²SCAN single point, 3 runs (16 atoms): from 19 s (12 k-points) to 46 s (80 k-points) on 4 vCPUs (AMD EPYC), summing to 1.8 min.", "r²SCAN relaxation (16 atoms, 24 k-points, 6 steps): 12 s on 16 vCPUs (AMD EPYC).", "r²SCAN single point with band energies (16 atoms, 24 k-points, bands at 30 k-points): 22 s on 16 vCPUs (Intel Xeon).", "r²SCAN single point with band energies, 2 runs (16 atoms, 24 k-points): 24 s (bands at 8 k-points) and 54 s (bands at 7 k-points) on 4 vCPUs.", "r²SCAN+SOC single point with band energies (16 atoms, 12 k-points, bands at 12 k-points): 24 s on 16 vCPUs (AMD EPYC).", "Together these used 28 vCPU-minutes."]}}